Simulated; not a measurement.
{"formula": "Ca2Rh12Si7", "space_group": "P-3", "property": "orbital make-up of the electronic states", "method": {"name": "r²SCAN, with Löwdin's projections of the states", "program": "our DFT code", "known_error": "In our tests on 61 crystals, our DFT code and VASP agreed within 0.05 eV on a centre and 1 point on a share nine times in ten, but another choice of orbitals often changes a share by 10 to 60% of itself, and typically moves a centre by 0.1 eV, or by 0.3 for an early metal's d and 0.7 for a metal's p."}, "notes": ["Our DFT code projects the states on free atoms' orbitals, made orthogonal by Löwdin's method, and our own script averages over energy, so counts and shares are approximate.", "A shell's centre is the mean energy of the middle 80% of its filled states, over all its element's atoms, and its marks are the means around their 10% and 90% points. Its count includes its share of the bonds, so a formally empty shell has one too.", "Energies are from the Fermi level, and states are counted down to −12 eV, or −17 for Si 3p. A shell may have gaps between its marks, so its centre is a mean and needn't be a level. Weight in a distant band can pull a mark far out, and the centre too.", "Densities of states are of both spins, and are converged to about 5%, except beside narrow peaks and in dips. Those at the Fermi level are averaged over about 0.1 eV, so beside a steep edge they take in its tail.", "The rest of the states lies in shells that aren't named, such as most elements' outer s, or in no orbital, as between the atoms. Most metals' empty p shells aren't projected on, so their neighbours' counts and shares take in part of that weight.", "The empty d shell of Ca is projected on for the shares, and not for the counts.", "The d shell of Ca is wide enough to take in part of the neighbours' states, so its weight at the Fermi level can be too high."], "caution": "The crystal's structure or ground state is in some doubt; see the notes after the results.", "structure": {"cell": {"a": 9.674, "c": 3.837}, "sites": [["Ca", "2d", "1/3", "2/3", 0.2491], ["Rh", "6g", 0.0612, 0.4417, 0.7484], ["Rh", "6g", 0.1182, 0.2597, 0.245], ["Si", "1a", 0, 0, 0], ["Si", "6g", 0.108, 0.7091, 0.7494]], "relaxed_in": "r²SCAN", "starting_structure": "a calculated one from the Alexandria database"}, "values": {"filled_shells": {"Rh 4d": {"electrons_per_atom": 8.4, "centre_eV": -2.77, "lower_mark_eV": -5.2, "upper_mark_eV": -0.9}, "Si 3p": {"electrons_per_atom": 2.7, "centre_eV": -4.02, "lower_mark_eV": -5.8, "upper_mark_eV": -1.1}}, "states_at_the_fermi_level_per_eV_per_atom": 0.42, "mean_states_per_eV_per_atom_in_ranges_from_the_fermi_level": {"−1.5 to 0 eV": 0.92, "−0.3 to 0 eV": 0.52, "0 to 0.3 eV": 0.37, "0 to 1.5 eV": 0.38}, "shares_at_the_fermi_level_percent": {"Rh 4d": 62, "Si 3p": 21, "Ca 3d": 5, "the rest": 12}, "states_at_the_fermi_level_per_eV_per_atom_of_its_element": {"Ca 3d": 0.22, "Rh 4d": 0.46, "Si 3p": 0.27}}, "ground_state": {"method": "r²SCAN", "program": "our DFT code", "energy_above_hull_meV_per_atom": 7, "magnetic_order": "none"}, "notes_on_the_results": {"notes": ["Within 1.5 eV of the Fermi level the density of states, per eV and atom and averaged over about 0.1 eV, is highest (1.46) at −1.20 eV. Within 1.5 eV of the Fermi level it is lowest (0.19) at +0.50 eV.", "The remaining notes are on the crystal's structure and ground state.", "The crystal lies 7 meV per atom above another structure of this formula, one built by analogy with a form of Ca₂Rh₁₂As₇, in space group P-6."]}, "run_times": {"this_property": ["Our DFT code, r²SCAN single point with density of states, 2 runs (21 atoms, 225 k-points, 1,088-point k-mesh for the density of states): 88 s to 2.0 min each on 16 vCPUs (Intel Xeon).", "Of these, the runs added for the analysis of the shells (methods run: r²SCAN) used 23 vCPU-minutes.", "Of these, the runs added for the analysis of the Fermi level (methods run: r²SCAN) used 31 vCPU-minutes.", "A calculation may also rest on runs that weren't added for it."]}}